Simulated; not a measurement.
{"material": "Pd₂Al₃ with Bi on 1 of 12 Al sites", "family": "alloyed compounds of solder joints and wire bonds", "design": {"compound": "Pd2Al3", "pad_additive": "none", "pad_percent": 40, "solder_additive": "Bi", "solder_percent": 10}, "formula": "Pd8Al11Bi", "started_from": "a structure of the plain compound from a list of calculated crystals, which a learned potential may have relaxed", "space_group_of_that_start": "P-3m1", "method": "r²SCAN, at 0 K, with the cell and atoms relaxed and without spin–orbit coupling", "check_against_measurements": {"summary": "For plain compounds the change of volume passed its check against diffraction, where differences between two missed by 1.6 percentage points (root mean square, 106 crystals), or 2.1 for those of Fe and Co (19). So did an additive's effect on it in alloys without Fe or Co, missing by 0.8 in 10 series. The heat was compared with calorimetry on 52 crystals, and on 11 additions, whose effects it missed by 3.7 kJ for each mole of atoms, against a bar of 2.5, and the energy above rivals is unchecked.", "properties": {"change of volume": {"bar": "missed, with an error in an additive's effect of 1.01 percentage points in alloys with Fe or Co, the only ones that missed, against a bar of 1 and 1.7 for predicting no change", "least_change_taken_as_resolved": "2.2 percentage points"}, "heat of reaction": {"bar": "missed, with an error in a change of 11 kJ for each mole of atoms, against a bar of 8 and 27 for predicting no change", "least_change_taken_as_resolved": "11.1 kJ/mol of atoms"}}}, "warnings": "The compound is in the lowest of the ordered structures that were tried, which isn't always the one that is known, and it may form only when hot or under pressure. Most measured compounds of Cu, Ni, Fe and Co give out more heat than is calculated, so a positive heat needn't mean that one doesn't form. The rivals are the elements and a list of binary compounds, calculated in the same way, with no solid solutions or ternary compounds. Phonons aren't tested.", "volume_change_on_forming_from_the_solid_elements_percent": 0.08, "heat_of_formation_kJ_per_mole_of_atoms": -68.39, "energy_above_its_rivals_kJ_per_mole_of_atoms": 8.23, "rivals_lowest_mixture_by_shares_of_the_atoms": {"Bi": 0.05, "Pd2Al3": 0.75, "PdAl": 0.2}, "largest_move_of_an_atom_on_relaxing_angstrom": 0.21, "largest_strain_of_the_cells_shape_percent": 0.2, "passes_the_test_of_stability": false, "test_of_stability": "On relaxing, no atom moves by over 0.6 Å and the cell's shape strains by at most 12%. The crystal also lies at most 5 kJ for each mole of atoms above its rivals, or, if the compound without additives already lies above its own rivals, at most 5 kJ more than that.", "volume_cubic_angstrom_per_atom": 16.577, "density_g_per_cm3": 6.797, "structure_before_relaxing": {"cell_angstrom": [[5.2419, -4.2763, 0.0], [5.2419, 4.2763, 0.0], [-5.2419, 0.0, 7.4068]], "symbols": ["Al", "Al", "Al", "Pd", "Pd", "Al", "Al", "Al", "Pd", "Pd", "Al", "Al", "Al", "Pd", "Pd", "Al", "Al", "Bi", "Pd", "Pd"], "fractional_positions": [[0.0, 0.0, 0.0], [0.48963, 0.48963, 0.33333], [0.01037, 0.51037, 0.16667], [0.24555, 0.24555, 0.33333], [0.25445, 0.75445, 0.16667], [0.5, 0.0, 0.5], [0.98963, 0.48963, 0.83333], [0.51037, 0.51037, 0.66667], [0.74555, 0.24555, 0.83333], [0.75445, 0.75445, 0.66667], [0.5, 0.5, 0.0], [0.98963, 0.98963, 0.33333], [0.51037, 0.01037, 0.16667], [0.74555, 0.74555, 0.33333], [0.75445, 0.25445, 0.16667], [0.0, 0.5, 0.5], [0.48963, 0.98963, 0.83333], [0.01037, 0.01037, 0.66667], [0.24555, 0.74555, 0.83333], [0.25445, 0.25445, 0.66667]]}, "structure_after_relaxing": {"cell_angstrom": [[5.228, -4.274, 0.002], [5.228, 4.274, 0.002], [-5.2252, -0.0, 7.417]], "symbols": ["Al", "Al", "Al", "Pd", "Pd", "Al", "Al", "Al", "Pd", "Pd", "Al", "Al", "Al", "Pd", "Pd", "Al", "Al", "Bi", "Pd", "Pd"], "fractional_positions": [[0.00482, 0.00482, 0.00417], [0.48663, 0.48663, 0.32915], [0.01166, 0.50755, 0.1696], [0.24502, 0.24502, 0.331], [0.25324, 0.75373, 0.16778], [0.48621, -0.00955, 0.49717], [0.98245, 0.51675, 0.84781], [0.50936, 0.50936, 0.66218], [0.74232, 0.25339, 0.84115], [0.74632, 0.74632, 0.66412], [0.50232, 0.50232, 0.00108], [0.97757, 0.97757, 0.30696], [0.50755, 0.01166, 0.1696], [0.73705, 0.73705, 0.32337], [0.75373, 0.25324, 0.16778], [-0.00955, 0.48621, 0.49717], [0.51675, 0.98245, 0.84781], [0.01918, 0.01918, 0.66503], [0.25339, 0.74232, 0.84115], [0.27401, 0.27401, 0.66591]]}, "additives_sites": "One ordered arrangement, the lowest that the learned potential PET-MAD found on relaxing candidates. It also gave the starting volume.", "unused_percentage": "Where the design's additive is \"none\", nothing is added, and the percentage beside it has no effect.", "run_times": ["search of arrangements with the learned potential PET-MAD (20 atoms): 25 s on 16 vCPUs (AMD EPYC).", "r²SCAN relaxation of the cell, 2 runs (20 atoms): 220 to 448 s each on 16 vCPUs (Intel Xeon).", "r²SCAN bands in the DFT code (20 atoms): 114 s on 16 vCPUs (Intel Xeon)."]}